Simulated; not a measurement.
{"step": "Si–H → H in one of that atom's back bonds, in a cell of charge −1", "site": "a dangling bond on Si, backed by two Si and one O", "place": "0.5 Å into the Si from interface 4, the lower (001) face of Si under SiO₂", "stack": "HfO₂/SiO₂ on Si(001) (model 2)", "series": ["H that leaves one passivated site, to end in a back bond (at H114, a dangling bond on Si, backed by two Si and one O) in a stack of HfO₂/SiO₂ on Si(001) (model 2), by the charge"], "model": "The clean cell has 289 atoms and is 10.9 × 10.9 Å in the plane. It repeats 16 Å of Si, 6 Å of amorphous SiO₂, 11 Å of amorphous HfO₂ and 6 Å of amorphous SiO₂, with no vacuum. The cell is a periodic stack of 16 Å of Si(001), at its own r²SCAN lattice in the plane, and 11 Å of amorphous HfO₂, of about 9.3 g/cm³, with 6 Å of amorphous SiO₂ between them on each side. The channel's two faces have 24 Si–O and 4 Si–H bonds, and 2 Si–Si between their own atoms. The film has just enough oxygen to close every shell. The learned potentials NEP89 and PET-MAD melted the film and cooled it over about 160 ps, with restraints that kept the faces' chosen bonds, the layers and a small dipole, and kept it from crystallising. It was chosen from several such quenches for a clean gap and a weak field in the channel, in r²SCAN. r²SCAN made and undid 48 defects in it, to let it settle, and relaxed its atoms and its period. A real interface has many local structures, and this is only one model. The disorder of so small a cell leaves a built-in field of about 0.6 V/nm in the film, in HSE06, which shifts its levels with depth.", "method": "Plane-wave PAW DFT in our DFT code, with waves that fade out about a cutoff of 510 eV and end at 561, the one k-point (¼, ¼, ¼) and 0.01 eV of Gaussian smearing. A model of springs sketched routes for this step, with its possible partners and the sides from which they meet. A learned potential followed those, and proposed 2 routes. The meta-GGA r²SCAN took a single point at each one's top, and relaxed the ends of each, with all atoms free in a fixed lattice. It ran a climbing-image nudged elastic band of five inner images on 2 of them, and the one with about the lowest top is given, with a preference for the named bonds and for low ends. The values in the screened hybrid HSE06 and the double range-separated hybrid HISS are single points on r²SCAN's structures. A charge's periodic images are removed by this study's own solution of Komsa and Pasquarello's model for layered dielectrics. A band edge is the bulk's in the same functional, lined up by the potential in its layer. Every functional's start, top and end were solved with a search for lower electronic states. This is one step at one site of one model, and another mechanism can be lower. The energies have no vibrations, tunnelling or temperature.", "known_errors": "Against 10 measured activation energies of H₂'s reaction with dangling bonds and of the H's loss, with zero-point terms, HSE06 was 0.35 eV off on average (16% of their size). That missed our marks, but beat predicting no change between like cases. The others' mean misses were: HISS 0.36 eV (17%), r²SCAN 0.39 eV (18%). At the Si and Ge of a channel, its barriers counted from H₂ in the gas were on average 0.33 eV too low (21%), and its energies to free an H atom 0.48 eV too high (18%). Some of the measured barriers count from H₂ dissolved in the oxide, which could move that first error by 0.1 eV (6%) either way. Those are all in Si, SiGe, SiC or SiO₂, and no other material's, passivant's or step's energy was checked. This stack's HSE06 barrier for holes from Si into amorphous SiO₂, as a mean over its interfaces, is 0.63 eV (14%) under the median of 4 laboratories' measurements. This stack's HSE06 barrier for holes from amorphous HfO₂ into amorphous SiO₂, as a mean over its interfaces, is 0.32 eV (32%) under the median of 2 laboratories' measurements. This stack's HSE06 barrier for electrons from the valence edge of Si into amorphous SiO₂, as a mean over its interfaces, is 0.60 eV (14%) under the median of 2 laboratories' measurements. In 162 cases drawn at random, a wider search from another seed found a top over 0.1 eV lower in r²SCAN for 11, by up to 1.05 eV (65% of its barrier). In 124 cases, VASP's r²SCAN barrier on the same structures differed by 0.01 eV on average (0.9%).", "notes": ["The hybrids' values are single points on r²SCAN's path.", "In HSE06, HISS and r²SCAN throughout the step a carrier stays in the stack's own bands, or on atoms further from the site, so the reacting atoms have another charge than the cell's, and the energies have no correction."], "conventions": "The reaction energy is the end's less the start's. Each is this route's own local minimum, with the reactants or the products side by side, and their lowest form can lie well under it. Atoms keep their numbers in the clean stack, but for added ones and the site's own H, which follow those, and z runs across the layers. Each near atom is given in one periodic image, so a bond may cross the cell's edge. An IAO charge is an atom's charge in our DFT code's intrinsic atomic orbitals. This thin cell's gap is wider than the bulk's, so it can hold a carrier on atoms that it would leave in a thick layer.", "bonds_in_r²SCAN": {"broken": ["Si4–Si15"], "formed": ["Si15–H290"]}, "barrier_eV": {"HSE06": 2.05, "HISS": 2.27, "r²SCAN": 1.96}, "reverse_barrier_eV": {"HSE06": 0.13, "HISS": 0.18, "r²SCAN": 0.1}, "reaction_energy_eV": {"HSE06": 1.92, "HISS": 2.08, "r²SCAN": 1.86}, "agreement_of_the_functionals": {"spread_of_the_barrier": "0.31 eV, or 15% of HSE06's barrier", "all_give_the_reaction_energy_one_sign": true}, "paths": {"r²SCAN": {"distance_along_it_angstrom": [0.0, 0.42, 0.89, 1.34, 1.82, 2.12, 2.4], "uncorrected_energy_eV": [0.0, 0.07, 0.44, 1.39, 1.96, 1.89, 1.86], "lengths_angstrom": {"Si4–Si15": [2.33, 2.32, 2.31, 2.48, 2.8, 2.97, 3.1], "Si15–H290": [3.22, 3.05, 2.65, 2.24, 1.89, 1.69, 1.61]}}}, "hydrogen's_vibrations_in_r²SCAN": {"moving_atoms_with_all_others_held": ["H290"], "harmonic_modes_per_cm": {"start": [641, 741, 2144], "top": ["354i", 741, 1856], "end": [600, 907, 1633]}, "zero_point_energy_to_add_eV": {"barrier": {"H": -0.058, "D": -0.041}, "reverse_barrier": {"H": -0.034, "D": -0.024}, "reaction_energy": {"H": -0.024, "D": -0.017}}}, "rates": {"about": "Estimates as (kT/h) exp(−barrier/kT), with any zero-point term above, and with no entropy or tunnelling. They are for atoms that already lie as at that end, so the supply of a reactant isn't in them. A barrier under 0.15 eV has none, nor has a path with no top between its ends, or an end that is held or that lies over a dip. The isotope ratio is from the harmonic partition functions of the modes above. An error of 0.1 eV is a factor of 18 at 125 °C, and of 6 at 400 °C.", "forward at 125 °C": {"log10_per_second": {"HSE06": -12.3, "HISS": -15.1, "r²SCAN": -11.2}, "spread_in_decades": 3.9, "rate_over_that_with_D_for_every_moving_H": 1.8}, "forward at 400 °C": {"log10_per_second": {"HSE06": -1.8, "HISS": -3.4, "r²SCAN": -1.1}, "spread_in_decades": 2.3, "rate_over_that_with_D_for_every_moving_H": 1.6}}, "electrons_in_HSE06": {"gap of Si, eV": 1.13, "start": {"iao_charges": {"H290": -0.1, "Si4": 0.68, "Si15": -0.17}, "hirshfeld_spins": {"Si67": 0.02, "Si76": 0.02, "Si66": 0.02, "Si58": 0.02}}, "top": {"iao_charges": {"H290": -0.06, "Si4": 0.49, "Si15": -0.04}, "hirshfeld_spins": {"Si67": 0.02, "Si76": 0.02, "Si66": 0.02, "Si58": 0.02}}, "end": {"iao_charges": {"H290": -0.12, "Si4": 0.49, "Si15": 0.07}, "hirshfeld_spins": {"Si67": 0.02, "Si76": 0.02, "Si66": 0.02, "Si58": 0.02}}}, "ends_in_r²SCAN": {"start": [{"atom": "H290", "bonds_angstrom": {"Si4": 1.487}}, {"atom": "Si4", "bonds_angstrom": {"H290": 1.487, "O108": 1.649, "Si10": 2.33, "Si15": 2.334}, "bond_angles_degrees": [105.9, 106.5, 107.8, 109.6, 112.8, 113.7]}, {"atom": "Si15", "bonds_angstrom": {"Si4": 2.334, "Si7": 2.335, "Si23": 2.341, "Si20": 2.352}, "bond_angles_degrees": [104.2, 105.8, 108.0, 111.4, 113.5, 114.0]}], "end": [{"atom": "H290", "bonds_angstrom": {"Si15": 1.612, "Si4": 1.676}, "bond_angles_degrees": [140.6]}, {"atom": "Si4", "bonds_angstrom": {"O108": 1.66, "H290": 1.676, "Si10": 2.428}, "bond_angles_degrees": [96.9, 98.8, 98.9]}, {"atom": "Si15", "bonds_angstrom": {"H290": 1.612, "Si23": 2.324, "Si7": 2.33, "Si20": 2.348}, "bond_angles_degrees": [86.1, 105.2, 108.8, 114.6, 115.5, 122.9]}]}, "near_atoms_in_r²SCAN_angstrom": {"start": {"H290": [-0.63, 0.84, -0.87], "Si4": [-1.26, 0.25, 0.34], "Si15": [0.26, -0.9, 1.68], "O108": [-2.36, -0.87, -0.16], "Si7": [1.73, -2.05, 0.28], "O117": [0.92, -2.55, -1.05], "O109": [2.84, -0.95, -0.22], "Si10": [-2.44, 1.79, 1.64], "Si23": [1.59, 0.5, 3.0], "O123": [-1.29, -2.42, -2.52], "Si14": [2.98, 1.82, 1.64], "Si20": [-1.09, -2.31, 3.0], "O115": [2.27, 2.96, -1.32], "Si3": [-3.46, -2.04, 0.19], "Si12": [-2.49, -3.62, 1.66], "Si29": [0.24, 1.82, 4.36], "Si19": [-3.89, 0.4, 2.86], "Si1": [-3.53, 3.38, 0.34], "Si16": [2.92, -3.7, 1.51], "O111": [-3.99, 2.74, -1.11], "Si28": [-2.51, -0.93, 4.26], "Si32": [3.01, -0.93, 4.23], "Si31": [0.25, -3.68, 4.33]}, "top, those over 0.1 Å from the start": {"H290": [0.0, 0.0, 0.0], "Si4": [-1.46, 0.47, -0.12]}, "end, those over 0.1 Å from the start": {"H290": [-0.1, -0.09, 0.45], "Si4": [-1.48, 0.5, -0.29], "Si15": [0.35, -0.95, 1.74]}}, "other_routes_in_r²SCAN": ["Its top lies 0.00 eV over the given one's."], "run_times": ["r²SCAN relaxation in our DFT code (289 atoms): 183 s on 16 vCPUs (AMD EPYC).", "r²SCAN single point with a search for lower states in our DFT code, 4 runs (289 atoms): 187 to 482 s each on 32 vCPUs (AMD EPYC).", "sketches of the reaction's routes from a model of springs: 6 s on 2 vCPUs (AMD EPYC).", "searches for saddles and their ends with a learned potential, and not DFT (289 atoms): 18 s on one shared H100.", "r²SCAN single point in our DFT code, 2 runs (289 atoms): 324 to 548 s each on 16 vCPUs (AMD EPYC, Intel Xeon).", "r²SCAN relaxation of a reaction's end in our DFT code, 4 runs (289 atoms): 708 to 1,429 s each on 16 vCPUs (AMD EPYC 9755, Intel Xeon, Intel Xeon 6975P-C).", "r²SCAN elastic band in our DFT code, 2 runs (289 atoms): 2,020 to 2,772 s each on 32 vCPUs (AMD EPYC).", "HSE06 single point with a search for lower states in our DFT code, 4 runs (289 atoms): 75 to 94 s each on one H100.", "HISS single point with a search for lower states in our DFT code, 4 runs (289 atoms): 94 to 118 s each on one H100.", "r²SCAN displacements of hydrogen in our DFT code, 3 runs (289 atoms): 864 to 1,520 s each on 16 vCPUs (Intel Xeon)."]}